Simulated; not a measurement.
{"formula": "RhPt4", "space_group": "R-3m", "property": "altermagnetism and spin splitting", "method": {"name": "r²SCAN", "program": "dft", "known_error": "Its classing of a given order agreed with a second analysis for all 137 antiferromagnets in our tests, so it is as sure as the calculated order and structure."}, "notes": ["The values leave out spin–orbit coupling.", "The remaining notes are on the crystal's structure and ground state.", "Another structure of this formula, one from Alexandria in space group I4/m, lies 10 meV per atom below the crystal.", "The magnetic orders were compared without spin–orbit coupling, which is strong on Rh, and can change which is lowest.", "r²SCAN can give a metal moments that are too large, or that the real one lacks, and can choose the wrong order."], "caution": "The crystal's structure or ground state is in some doubt; see the notes after the results.", "structure": {"cell": {"a": 2.766, "c": 34.095}, "sites": [["Rh", "3a", 0, 0, 0], ["Pt", "6c", 0, 0, 0.2006], ["Pt", "6c", 0, 0, 0.398]], "relaxed_in": "r²SCAN", "starting_structure": "a calculated one from the Alexandria database"}, "values": {"is_altermagnet": false, "largest_spin_moment_within_a_sphere_μB": 1.06}, "ground_state": {"method": "r²SCAN", "program": "dft", "energy_above_hull_meV_per_atom": 10, "magnetic_order": "antiferromagnetic", "kind_of_order_is_decided_in_this_method": false}, "notes_on_the_results": {"notes": ["In the calculated order, spins are parallel out to 11.06 Å, and opposed in all of the Rh–Rh pairs at 11.48 Å and in all at 11.81 Å. The real crystal's pattern can be another.", "It isn't an altermagnet, since a translation takes one spin's atoms to the other's, which makes the two spins' bands the same at every k-point. None of the orders that were searched is one.", "The remaining notes are on the crystal's structure and ground state.", "The magnetic order is undecided, since the lowest states are too close to rank with confidence."]}}